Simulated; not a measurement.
{"material": "amorphous Ta₀.₇La₀.₃O₂.₂ on monolayer MoSe₂", "family": "amorphous insulators on monolayer channels", "design": {"channel": "MoSe2", "host": "Ta", "guest": "La", "share": 0.3, "nitrogen": 0}, "what": "one periodic stack of amorphous Ta₀.₇La₀.₃O₂.₂ and monolayer MoSe₂, with two interfaces", "formula": "La11Mo12Ta25H8O83Se24", "method": "A stack is periodic, with one perfect trigonal prismatic sheet of 12 formula units between the two faces of a film of the insulator. The film was melted and quenched alone by the learned potential PET-MAD, with every mass set to 25 u, and four hydrogens on each face, which extra anions balance (two H₂O in an oxide). Restraints kept it within 21 Å, the anions apart, and each hydrogen on an anion near its face. That potential, with D3's dispersion, laid the sheet on the film and set the stack's height. Then r²SCAN+rVV10 relaxed its atoms for up to about eight steps at Γ, and r²SCAN at one other k-point lined up the sheet and the film's middle by the potentials at their atoms. The insulator's edges are medians over 6 cells of the glass alone, which PET-MAD quenched and r²SCAN relaxed. They are from PBE0 with 1/ε∞ of exact exchange, in one snapshot of PET-MAD's zero-point and 300 K vibrations. The sheet is cut from the 2H crystal, as r²SCAN+rVV10 relaxes that. Its edges are the free sheet's in HSE06, each moved as spin–orbit coupling moves r²SCAN's. The code is our DFT code, but for the crystal, the spin–orbit shifts and the glass's ε∞, which are VASP's.", "check_against_measurements": {"summary": "This method failed its check, against 20 barriers for holes by photoemission on MoS₂ and WS₂ of one or more layers. A change of insulator was 1.31 eV off (root mean square), where 0.5 was allowed and predicting no change gives 1.28. The values were 1.0 eV off, and the worst, one each of TiO₂ and ZnO, 2.5 eV. Three changes of channel on silica were 0.95 eV off, against 0.57. Six conduction edges by internal photoemission were from 0.4 eV too low to 1.4 eV too high. These figures are from before hydrogen was tethered to the anions in the melt. The channel's gap, which the barrier for electrons subtracts, is unchecked, as are the density, the permittivity and the bonds.", "properties": {}}, "caveats": ["The barriers rest on the dipoles of the film's faces, which the potential and the assumed amount of hydrogen set, and the standard errors leave that out. The potential feels no long-range field, and nothing keeps a film unpolarised. So a stack's barriers are for the film's middle, between faces whose own can differ by 2 eV. An insulator that is grown on a sheet may meet it quite differently, and its screening of the sheet's gap isn't included.", "A stack has a gap if r²SCAN gives it over 0.3 eV at its one k-point. The others are averaged in, and the mean is unsound if they are the majority.", "By our own rule, a cell is partly crystallised if its cations' strongest Bragg peak is over half a perfect crystal's. Glassy ones have 0.15 to 0.4 of it, and some lie between.", "The hybrid's gaps of these glasses can miss those of real films by about 2 eV either way. Silica's is 9.9 eV against a measured 8.9 (Afanas'ev and Stesmans, 2000).", "The quick quench leaves defects in some films, such as molecules of water, or silicon with under four anions."], "this_stack": {"electron_barrier_ev": 1.518, "hole_barrier_ev": 2.413, "r2scan_gap_at_one_k_point_ev": 1.996}, "mean_of_all_stacks": {"electron_barrier_ev": 1.493, "hole_barrier_ev": 2.435, "percent_with_a_gap": 100.0}, "partly_crystallised": false, "strongest_bragg_peak_of_the_cations": 0.321, "closest_pair_across_without_hydrogen": {"atoms": "Se–O", "angstrom": 3.08}, "hydrogens_on_no_anion": 0, "oxygens_with_two_or_more_hydrogens": 1, "quench_ps": 13.8, "structure_from_learned_potential": {"lattice_angstrom": [[11.46, 0.0, 0.0], [-5.73, 9.924, 0.0], [0.0, 0.0, 24.646]], "sites_fractional": [["Mo", 0.1433, 0.6409, 0.0692], ["Se", 0.8113, 0.3077, 0.0023], ["Se", 0.8105, 0.3083, 0.1366], ["Mo", 0.3101, 0.9749, 0.0686], ["Se", 0.9759, 0.6397, 0.0025], ["Se", 0.9768, 0.6418, 0.1364], ["Mo", 0.1446, 0.1417, 0.0686], ["Se", 0.8115, 0.8101, 0.0017], ["Se", 0.8107, 0.8082, 0.1343], ["Mo", 0.311, 0.4754, 0.0681], ["Se", 0.9784, 0.1432, 0.0017], ["Se", 0.9782, 0.1412, 0.1361], ["Mo", 0.4781, 0.809, 0.0684], ["Se", 0.1416, 0.4729, 0.0026], ["Se", 0.1453, 0.4755, 0.1363], ["Mo", 0.4773, 0.3087, 0.0677], ["Se", 0.1444, 0.9748, 0.0013], ["Se", 0.1439, 0.9751, 0.1356], ["Mo", 0.6432, 0.6411, 0.0678], ["Se", 0.3104, 0.3083, 0.0008], ["Se", 0.312, 0.3094, 0.135], ["Mo", 0.8115, 0.9769, 0.0686], ["Se", 0.4775, 0.6425, 0.0009], ["Se", 0.4775, 0.6423, 0.1349], ["Mo", 0.6445, 0.1419, 0.0691], ["Se", 0.3099, 0.8076, 0.0021], ["Se", 0.3113, 0.8088, 0.1358], ["Mo", 0.8102, 0.4743, 0.0692], ["Se", 0.4773, 0.1408, 0.0014], ["Se", 0.4768, 0.1427, 0.1351], ["Mo", 0.9783, 0.8082, 0.0686], ["Se", 0.6448, 0.4752, 0.0007], ["Se", 0.6426, 0.4744, 0.135], ["Mo", 0.9774, 0.3079, 0.0697], ["Se", 0.6447, 0.9765, 0.0013], ["Se", 0.6448, 0.9749, 0.1358], ["La", 0.1055, 0.9021, 0.4806], ["La", 0.3947, 0.1648, 0.2723], ["Ta", 0.0208, 0.012, 0.2933], ["O", 0.8009, 0.1619, 0.6853], ["O", 0.6418, 0.4003, 0.5978], ["O", 0.4728, 0.8027, 0.3278], ["O", 0.4663, 0.5285, 0.859], ["O", 0.6931, 0.7475, 0.7871], ["O", 0.1377, 0.987, 0.8618], ["Ta", 0.4942, 0.4238, 0.3556], ["O", 0.0859, 0.3359, 0.6727], ["O", 0.8659, 0.7578, 0.8732], ["O", 0.1859, 0.8611, 0.684], ["O", 0.6427, 0.538, 0.7298], ["O", 0.6101, 0.3942, 0.4054], ["Ta", 0.0443, 0.5934, 0.5705], ["Ta", 0.5421, 0.0005, 0.3367], ["O", 0.9962, 0.7277, 0.5568], ["O", 0.8341, 0.9215, 0.5024], ["O", 0.7325, 0.2664, 0.455], ["O", 0.5635, 0.7633, 0.6859], ["O", 0.7382, 0.2321, 0.5891], ["O", 0.3922, 0.1564, 0.6021], ["O", 0.3285, 0.3987, 0.55], ["O", 0.7781, 0.4275, 0.8766], ["Ta", 0.1702, 0.4737, 0.7262], ["La", 0.1303, 0.144, 0.8028], ["Ta", 0.7326, 0.3251, 0.3874], ["O", 0.9623, 0.4789, 0.6318], ["O", 0.3498, 0.9552, 0.3122], ["O", 0.4397, 0.5578, 0.3369], ["O", 0.1684, 0.7741, 0.7968], ["O", 0.2169, 0.6236, 0.5692], ["La", 0.7572, 0.5154, 0.4904], ["Ta", 0.7359, 0.9363, 0.7977], ["O", 0.5024, 0.3158, 0.8112], ["O", 0.5214, 0.0513, 0.5274], ["O", 0.8913, 0.7266, 0.4487], ["Ta", 0.9012, 0.2875, 0.6321], ["O", 0.7268, 0.9421, 0.605], ["Ta", 0.7051, 0.7273, 0.7078], ["Ta", 0.6545, 0.793, 0.4795], ["O", 0.5082, 0.9633, 0.6587], ["Ta", 0.5466, 0.2031, 0.568], ["O", 0.3983, 0.4209, 0.4326], ["O", 0.8631, 0.5163, 0.3975], ["O", 0.2132, 0.6721, 0.3202], ["O", 0.9044, 0.0764, 0.8126], ["O", 0.2654, 0.6095, 0.7938], ["O", 0.3559, 0.7126, 0.4288], ["O", 0.9731, 0.2216, 0.5824], ["O", 0.8793, 0.7694, 0.678], ["Ta", 0.5547, 0.2218, 0.7693], ["O", 0.7114, 0.6122, 0.3479], ["O", 0.1789, 0.4527, 0.3739], ["O", 0.1785, 0.1672, 0.2508], ["O", 0.923, 0.8783, 0.3493], ["O", 0.9796, 0.6843, 0.3068], ["O", 0.1214, 0.8284, 0.3913], ["Ta", 0.5678, 0.4368, 0.6605], ["Ta", 0.4371, 0.8863, 0.4765], ["Ta", 0.3335, 0.6362, 0.3619], ["O", 0.2421, 0.3867, 0.7701], ["O", 0.0049, 0.4571, 0.7475], ["La", 0.3576, 0.842, 0.7307], ["O", 0.3959, 0.4051, 0.6545], ["Ta", 0.8998, 0.456, 0.8103], ["O", 0.6431, 0.6255, 0.6355], ["La", 0.4106, 0.6226, 0.5982], ["O", 0.1361, 0.9385, 0.2774], ["Ta", 0.6692, 0.9702, 0.6717], ["O", 0.6184, 0.9711, 0.758], ["O", 0.1658, 0.1108, 0.7067], ["O", 0.5428, 0.3987, 0.2853], ["O", 0.1028, 0.7423, 0.8956], ["La", 0.1868, 0.215, 0.62], ["O", 0.4591, 0.975, 0.4098], ["O", 0.4242, 0.0457, 0.7787], ["O", 0.8931, 0.6107, 0.7975], ["O", 0.0443, 0.4992, 0.855], ["O", 0.5545, 0.2804, 0.6981], ["O", 0.8009, 0.928, 0.7166], ["Ta", 0.1682, 0.8117, 0.3219], ["O", 0.6483, 0.9005, 0.8657], ["Ta", 0.3642, 0.3166, 0.4927], ["O", 0.3919, 0.8566, 0.8594], ["O", 0.8794, 0.3124, 0.3507], ["O", 0.6344, 0.7387, 0.4104], ["O", 0.6394, 0.9541, 0.4629], ["O", 0.4876, 0.7621, 0.5206], ["O", 0.5202, 0.298, 0.5077], ["La", 0.6811, 0.8001, 0.3176], ["La", 0.8036, 0.129, 0.5093], ["La", 0.6625, 0.5473, 0.8357], ["O", 0.9431, 0.4783, 0.5176], ["O", 0.2801, 0.6164, 0.682], ["Ta", 0.0423, 0.8185, 0.8346], ["O", 0.5539, 0.048, 0.2561], ["O", 0.0329, 0.1608, 0.3356], ["O", 0.6608, 0.6519, 0.5219], ["O", 0.3538, 0.2497, 0.3497], ["Ta", 0.2924, 0.4773, 0.8464], ["O", 0.876, 0.95, 0.2509], ["O", 0.9827, 0.2328, 0.4459], ["O", 0.7393, 0.2894, 0.7877], ["O", 0.2841, 0.5977, 0.899], ["Ta", 0.0696, 0.9228, 0.6903], ["Ta", 0.2144, 0.6931, 0.8591], ["La", 0.8397, 0.8119, 0.5835], ["O", 0.1912, 0.308, 0.873], ["O", 0.0175, 0.8953, 0.7682], ["O", 0.0529, 0.9787, 0.6168], ["Ta", 0.0187, 0.2892, 0.3767], ["O", 0.5934, 0.1948, 0.3424], ["O", 0.218, 0.1453, 0.4906], ["O", 0.7084, 0.0179, 0.3413], ["Ta", 0.8864, 0.6895, 0.3712], ["O", 0.2682, 0.8559, 0.498], ["O", 0.6385, 0.6386, 0.2412], ["H", 0.6447, 0.0949, 0.2423], ["H", 0.7092, 0.6628, 0.2148], ["H", 0.1828, 0.2531, 0.2526], ["H", 0.6097, 0.5455, 0.2543], ["H", 0.404, 0.9402, 0.8439], ["H", 0.5539, 0.8751, 0.8717], ["H", 0.8249, 0.4612, 0.9106], ["H", 0.8677, 0.8058, 0.9058]]}, "structure_after_r2scan": {"lattice_angstrom": [[11.46, 0.0, 0.0], [-5.73, 9.924, 0.0], [0.0, 0.0, 24.646]], "sites_fractional": [["Mo", 0.1219, 0.6159, 0.0673], ["Se", 0.7876, 0.2815, 0.0], ["Se", 0.7893, 0.2833, 0.135], ["Mo", 0.2874, 0.9498, 0.0676], ["Se", 0.955, 0.6157, 0.0003], ["Se", 0.9551, 0.6162, 0.1348], ["Mo", 0.1217, 0.1162, 0.0669], ["Se", 0.7883, 0.7845, 0.0004], ["Se", 0.7888, 0.7836, 0.1337], ["Mo", 0.2891, 0.4507, 0.0662], ["Se", 0.9552, 0.1167, 0.9993], ["Se", 0.9564, 0.1177, 0.1347], ["Mo", 0.4562, 0.7835, 0.0677], ["Se", 0.1212, 0.4495, 0.9993], ["Se", 0.123, 0.4497, 0.1344], ["Mo", 0.4548, 0.283, 0.0664], ["Se", 0.1219, 0.9494, 0.9994], ["Se", 0.1208, 0.9499, 0.1349], ["Mo", 0.6209, 0.6159, 0.0671], ["Se", 0.2883, 0.2826, 0.9989], ["Se", 0.2892, 0.2845, 0.1335], ["Mo", 0.7888, 0.9517, 0.0675], ["Se", 0.4566, 0.6179, 0.9994], ["Se", 0.4547, 0.6157, 0.1346], ["Mo", 0.6214, 0.1159, 0.0681], ["Se", 0.2895, 0.784, 0.0008], ["Se", 0.2882, 0.7829, 0.1351], ["Mo", 0.7884, 0.4492, 0.0672], ["Se", 0.4549, 0.1152, 0.9999], ["Se", 0.4539, 0.1173, 0.1349], ["Mo", 0.9559, 0.7832, 0.0671], ["Se", 0.6221, 0.4502, 0.9992], ["Se", 0.6211, 0.4485, 0.1338], ["Mo", 0.9557, 0.2833, 0.0671], ["Se", 0.6217, 0.9507, 0.0002], ["Se", 0.6225, 0.9496, 0.1356], ["La", 0.0961, 0.9001, 0.4777], ["La", 0.381, 0.1461, 0.2773], ["Ta", 0.0093, 0.9988, 0.2922], ["O", 0.8341, 0.2028, 0.6787], ["O", 0.6444, 0.4054, 0.6032], ["O", 0.4618, 0.7881, 0.3336], ["O", 0.4711, 0.5371, 0.8462], ["O", 0.7003, 0.7791, 0.7871], ["O", 0.1517, 0.0018, 0.8623], ["Ta", 0.4834, 0.4089, 0.3591], ["O", 0.1089, 0.3762, 0.6655], ["O", 0.8802, 0.7818, 0.872], ["O", 0.1962, 0.8826, 0.6831], ["O", 0.6507, 0.5639, 0.7332], ["O", 0.6016, 0.3836, 0.4089], ["Ta", 0.0946, 0.6348, 0.5509], ["Ta", 0.5302, 0.985, 0.3436], ["O", 0.9868, 0.7328, 0.5505], ["O", 0.8385, 0.9188, 0.5012], ["O", 0.7373, 0.2688, 0.4615], ["O", 0.5817, 0.8022, 0.683], ["O", 0.7553, 0.2536, 0.5837], ["O", 0.3968, 0.1645, 0.6087], ["O", 0.3411, 0.3924, 0.552], ["O", 0.8095, 0.4576, 0.8768], ["Ta", 0.1828, 0.5056, 0.723], ["La", 0.1422, 0.1604, 0.8041], ["Ta", 0.7257, 0.3156, 0.3928], ["O", 0.9866, 0.5149, 0.6121], ["O", 0.3406, 0.938, 0.3168], ["O", 0.4298, 0.5434, 0.3397], ["O", 0.1927, 0.805, 0.7956], ["O", 0.2356, 0.6046, 0.5668], ["La", 0.7736, 0.5181, 0.4972], ["Ta", 0.7504, 0.9708, 0.7955], ["O", 0.5578, 0.3367, 0.8163], ["O", 0.5028, 0.0369, 0.5334], ["O", 0.8782, 0.7219, 0.4471], ["Ta", 0.9308, 0.3288, 0.6228], ["O", 0.7542, 0.9774, 0.6023], ["Ta", 0.7108, 0.7523, 0.7089], ["Ta", 0.658, 0.7897, 0.4792], ["O", 0.545, 0.0236, 0.6534], ["Ta", 0.5488, 0.1974, 0.5754], ["O", 0.3983, 0.4159, 0.4361], ["O", 0.8529, 0.5085, 0.3988], ["O", 0.2038, 0.6559, 0.3262], ["O", 0.9205, 0.0996, 0.8137], ["O", 0.2891, 0.6419, 0.7908], ["O", 0.3473, 0.6983, 0.435], ["O", 0.9951, 0.2516, 0.5754], ["O", 0.884, 0.7901, 0.6805], ["Ta", 0.591, 0.2324, 0.7722], ["O", 0.6988, 0.5994, 0.3476], ["O", 0.1694, 0.4362, 0.3783], ["O", 0.1701, 0.1502, 0.249], ["O", 0.9114, 0.8664, 0.3488], ["O", 0.97, 0.6731, 0.3072], ["O", 0.1133, 0.814, 0.3939], ["Ta", 0.579, 0.4502, 0.6653], ["Ta", 0.4291, 0.8728, 0.4844], ["Ta", 0.3239, 0.6203, 0.3682], ["O", 0.2331, 0.4021, 0.7689], ["O", 0.0218, 0.4993, 0.7403], ["La", 0.3775, 0.875, 0.7237], ["O", 0.4053, 0.4145, 0.6591], ["Ta", 0.9229, 0.4779, 0.8099], ["O", 0.6481, 0.639, 0.6387], ["La", 0.4221, 0.6185, 0.6005], ["O", 0.1305, 0.9284, 0.2817], ["Ta", 0.6994, 0.0138, 0.6684], ["O", 0.6445, 0.0215, 0.7536], ["O", 0.171, 0.1281, 0.7068], ["O", 0.5305, 0.3787, 0.2892], ["O", 0.1048, 0.7406, 0.8911], ["La", 0.1937, 0.2282, 0.6196], ["O", 0.4409, 0.9554, 0.4179], ["O", 0.4414, 0.064, 0.7817], ["O", 0.9101, 0.6317, 0.797], ["O", 0.0744, 0.5091, 0.8474], ["O", 0.5797, 0.3025, 0.7051], ["O", 0.8158, 0.958, 0.7158], ["Ta", 0.1578, 0.7947, 0.3247], ["O", 0.6605, 0.9435, 0.8624], ["Ta", 0.3744, 0.3094, 0.4949], ["O", 0.4069, 0.8892, 0.8636], ["O", 0.8684, 0.3007, 0.3545], ["O", 0.6309, 0.7353, 0.41], ["O", 0.631, 0.9461, 0.4665], ["O", 0.4931, 0.7604, 0.5239], ["O", 0.5299, 0.2922, 0.5133], ["La", 0.6671, 0.7852, 0.316], ["La", 0.805, 0.1223, 0.5121], ["La", 0.6822, 0.5727, 0.835], ["O", 0.9909, 0.5206, 0.4993], ["O", 0.3018, 0.6499, 0.6809], ["Ta", 0.0566, 0.8347, 0.8337], ["O", 0.5469, 0.041, 0.2634], ["O", 0.022, 0.1503, 0.3322], ["O", 0.6624, 0.6517, 0.5244], ["O", 0.3413, 0.2337, 0.355], ["Ta", 0.297, 0.494, 0.8432], ["O", 0.8629, 0.9337, 0.2504], ["O", 0.9738, 0.2046, 0.4448], ["O", 0.7791, 0.3029, 0.7887], ["O", 0.3052, 0.622, 0.8968], ["Ta", 0.0766, 0.9406, 0.6907], ["Ta", 0.2392, 0.7201, 0.8562], ["La", 0.844, 0.8158, 0.585], ["O", 0.2059, 0.3255, 0.8724], ["O", 0.0277, 0.9131, 0.7687], ["O", 0.0565, 0.9914, 0.617], ["Ta", 0.0082, 0.2733, 0.3775], ["O", 0.5797, 0.1761, 0.3533], ["O", 0.2258, 0.1383, 0.4936], ["O", 0.6967, 0.0023, 0.3443], ["Ta", 0.8729, 0.6769, 0.3709], ["O", 0.2406, 0.8106, 0.5101], ["O", 0.6373, 0.6171, 0.2408], ["H", 0.6392, 0.09, 0.2511], ["H", 0.7212, 0.6372, 0.2238], ["H", 0.1731, 0.2356, 0.2476], ["H", 0.5995, 0.5241, 0.2559], ["H", 0.4178, 0.9678, 0.8431], ["H", 0.5654, 0.9159, 0.8696], ["H", 0.8609, 0.4978, 0.9095], ["H", 0.8764, 0.8368, 0.9009]]}, "definitions": "The barrier for holes is the channel's valence edge less the insulator's, and that for electrons is the insulator's conduction edge less the channel's. By our own rule, the glass's valence edge passes over one filled level for every 20 anions, which in oxides usually puts it 0.2 to 0.7 eV under the highest, and with nitrogen can put it further. Its conduction edge passes over up to as many empty levels that are spread over fewer than ten atoms.", "run_times": ["r²SCAN and HSE06 on the channel in our DFT code, 2 runs (3 to 12 atoms): 10 to 58 s each on 16 vCPUs (AMD EPYC).", "melt, quench and vibrations of the glass with PET-MAD, 6 runs (96 atoms): 793 to 2,011 s each on 4 vCPUs (AMD EPYC, Intel Xeon).", "r²SCAN relaxation of the glass in our DFT code, 6 runs (96 atoms): 142 to 574 s each on 16 vCPUs (AMD EPYC, Intel Xeon).", "levels of the glass in our DFT code, once with HSE06 and twice with dielectric-dependent PBE0, 6 runs (96 atoms): 222 to 411 s each on 16 vCPUs (AMD EPYC, Intel Xeon).", "melt and quench of the film with PET-MAD, 16 runs (127 atoms): 1,519 to 6,025 s each on 4 vCPUs (AMD EPYC).", "relaxation of the sheet on the film with PET-MAD and D3, 16 runs (163 atoms): 392 to 1,162 s each on 4 vCPUs (AMD EPYC).", "r²SCAN+rVV10 relaxation of the stack in our DFT code, 16 runs (163 atoms): 99 to 319 s each on 16 vCPUs (AMD EPYC, Intel Xeon)."]}